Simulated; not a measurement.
{"formula": "Cs2TeI6", "space_group": "Fm-3m", "property": "large polarons", "method": {"name": "r²SCAN+rVV10, by Fröhlich's model and Feynman's solution of it, from the band masses, the Born charges and the vibrations at Γ, with the response to a field in r²SCAN", "program": "dft", "known_error": "In our tests on six simple semiconductors and halides, the electrons' coupling lay within 20% of the value that follows from measurements in five (listed by Devreese, arXiv:cond-mat/0004497) and was half of it in CuCl (whose measured phonon we took from memory), and holes, edges of d or f bands and compounds of Pb, Bi or Po weren't tested."}, "notes": ["Spin–orbit coupling is left out. Where an edge is made of the levels of Te or I, other than s levels, it can change that carrier's mass severalfold, and the other values change with the mass.", "Masses are in electron masses, at the polar phonons' energy from each band edge, and α is the Fröhlich coupling. The model leaves out short-range forces, which can trap a carrier whatever its α.", "The remaining notes are on the crystal's structure and ground state.", "The gap of a halide in r²SCAN+rVV10 is typically 25 to 35% too narrow, by our tests.", "With spin–orbit coupling a gap in r²SCAN+rVV10 is usually too narrow, so it needn't be nearer the real one than the gap without."], "caution": "Some of these results are doubtful; see the notes after them.", "structure": {"cell": {"a": 11.683}, "sites": [["Cs", "8c", 0.25, 0.25, 0.25], ["Te", "4a", 0, 0, 0], ["I", "24e", 0.252, 0, 0]], "relaxed_in": "r²SCAN+rVV10", "starting_structure": "a calculated one from the Materials Project"}, "values": {"electron_frohlich_coupling": null, "electron_polaron_binding_meV": null, "electron_polaron_mass_m_e": null, "hole_frohlich_coupling": null, "hole_polaron_binding_meV": null, "hole_polaron_mass_m_e": null, "mean_longitudinal_polar_phonon_meV": null}, "ground_state": {"method": "r²SCAN+rVV10", "program": "dft", "energy_above_hull_meV_per_atom": 0, "magnetic_order": "none"}, "notes_on_the_results": {"notes": ["A polar vibration is so soft that the coupling depends on small errors in the forces. The lowest polar one lies at 43 cm⁻¹, and its kinetic energy is 73% Cs and 20% I. Adding (2.5 meV)² to the square of each vibration's energy changes the coupling by more than our limit of 8%.", "ε∞ is 5.23 and ε₀ is 8.95, and 1/ε∞ − 1/ε₀, as a mean over directions, is 0.0794. The longitudinal polar modes that screen most lie between 6 and 22 meV. One mean stands for them only roughly. Of all this, only ε∞ counts as a value.", "Electrons, at L: the conductivity mass is 0.26, and α uses ⟨√m⟩² = 0.27. Summed over the polar modes, α is 1.48, and with a mean phonon of 12 meV the length √(ħ/2mω) is 34.9 Å. The polaron is bound by 17.6 meV, and its mass is 0.35. None of these numbers for the electrons counts as a value, since they rest on that soft vibration.", "Holes, at Γ: the conductivity mass is 1.1, and α uses ⟨√m⟩² = 1.2, over 3 bands. Summed over the polar modes, α is 3.06, and with a mean phonon of 12 meV the length √(ħ/2mω) is 16.8 Å. The polaron is bound by 37.3 meV, and its mass is 2.2. The bands' mixing, which is left out, would make the polaron heavier. By direction and band, the masses run from about 0.55 to 10 or more, so one mass stands for them only roughly. None of these numbers for the holes counts as a value, since they rest on that soft vibration, and since in r²SCAN+rVV10 another valley at W, or a flat stretch of the band, lies within 0.05 eV of their edge, and the model leaves that out.", "The lowest vibration at Γ, at 16 cm⁻¹, is too near zero to tell whether the crystal would distort.", "With so narrow a calculated gap, ε∞ and a light band's mass can be far off, and the polarons' values with them."]}, "run_times": {"this_property": ["r²SCAN+rVV10 finite-difference Γ-point phonons with their ground state (9 atoms, 4×4×4 k-mesh): 56 s on 4 vCPUs (AMD EPYC 9R45).", "r²SCAN DFPT permittivity and Born charges with their ground state (9 atoms, 4×4×4 k-mesh, further k-points of its own for the field's response): 16 s on 16 vCPUs (Intel Xeon).", "r²SCAN+rVV10 single point with band energies (9 atoms, 3×3×3 k-mesh, bands at 35 k-points): 17 s on 4 vCPUs (AMD EPYC).", "r²SCAN+rVV10 single point with band energies (9 atoms, 3×3×3 k-mesh, bands at 49 k-points): 9 s on 16 vCPUs (AMD EPYC).", "r²SCAN+rVV10 single point with band energies, 2 runs (9 atoms, 3×3×3 k-mesh): 5 s (bands at 3 k-points) and 6 s (bands at 18 k-points) on 4 vCPUs (AMD EPYC).", "Together these used 12 vCPU-minutes."]}}